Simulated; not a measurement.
{"formula": "MgSiO3", "space_group": "Pbca", "property": "lattice thermal conductivity", "of": {"temperature_K": 300}, "method": {"name": "the phonons' Boltzmann equation with three-phonon, four-phonon and isotope scattering, and wave-like tunnelling between branches, on forces from r²SCAN", "program": "The DFT code, phono3py 4.13 and FourPhonon 1.3, with our own scripts for the force constants", "known_error": "Our test against measurement left out runs that failed such a check."}, "notes": ["An element's sites are numbered in the order in which the structure lists them.", "Wavevectors q are in the reciprocal axes of the conventional cell.", "The remaining notes are on the crystal's structure and ground state.", "The gap in r²SCAN is typically 20 to 30% too narrow, by our tests."], "caution": "Some of these results are doubtful; see the notes after them.", "values": {"conductivity_W_per_m_K": null}, "structure": {"cell": {"a": 5.174, "b": 18.238, "c": 8.811}, "sites": [["Mg", "8c", 0.1359, 0.1241, 0.1543], ["Mg", "8c", 0.143, 0.1232, 0.5128], ["Si", "8c", 0.0497, 0.7284, 0.6582], ["Si", "8c", 0.2004, 0.0265, 0.8373], ["O", "8c", 0.0327, 0.6833, 0.1596], ["O", "8c", 0.0412, 0.6889, 0.4973], ["O", "8c", 0.1062, 0.5525, 0.6939], ["O", "8c", 0.1674, 0.1969, 0.7213], ["O", "8c", 0.1882, 0.5674, 0.9827], ["O", "8c", 0.1987, 0.5623, 0.3402]], "relaxed_in": "r²SCAN", "starting_structure": "a measured one from the Crystallography Open Database"}, "ground_state": {"method": "r²SCAN", "program": "dft", "energy_above_hull_meV_per_atom": 0, "magnetic_order": "none"}, "notes_on_the_results": {"notes": ["The conductivity isn't settled, since the mesh of phonons is too coarse for it.", "The solution itself came to 6.52 W/(m K), as a mean over directions. That and the figures below may be far off, and count as no values. The force constants were fitted to the forces in 36 randomly displaced supercells, with Born charges found by perturbation theory with r²SCAN.", "By direction, the solution came to 9.30 W/(m K) along a, 5.56 along b and 4.71 along c.", "The heat capacity is 2.57 MJ/(m³ K). In displacements as large as classical thermal motion's, the cubic forces are 13% of the harmonic ones. The strongest bonds set that figure, which says little of a loosely held atom. Over all the modes, most of which carry little heat, the phonons' widths are on average 1.1% of their frequencies. Four-phonon collisions make 7% of the scattering of those that carry the heat.", "Half of the heat is carried by phonons below 92 cm⁻¹, and nine tenths below 277, in a spectrum that reaches 1151 and whose widest gap runs from 752 to 853. Half is carried by free paths of over 28 nm, in modes that hold 0.88% of the heat capacity. Half is carried by phonons that are faster than 4.3 km/s, and half by those that live longer than 6.3 ps. These medians follow whichever modes still carry the heat, so more scattering can raise them.", "By frequency, in steps of 50 cm⁻¹ from zero, the shares of the heat are 6, 48, 22, 8, 3, 5, 2 and 2%, with 4% above 400. By branch, counted from the lowest at each wavevector, the first 6 carry 22, 18, 13, 7, 6 and 3%, and the other 234 together 32%.", "These are the 8 modes with the largest shares of the heat on this mesh of 45 wavevectors, each with its number of equivalent wavevectors, its frequency, speed and lifetime, and their joint share: branch 1 at q = (1/5, 1/3, 0), ×4, 70 cm⁻¹, 4.7 km/s, 14 ps, 4.9%; branch 1 at q = (0, 1/3, 1/3), ×4, 63 cm⁻¹, 4.4 km/s, 12 ps, 3.7%; branch 5 at q = (1/5, 1/3, 0), ×4, 111 cm⁻¹, 6.8 km/s, 5.0 ps, 3.6%; branch 3 at q = (0, 1/3, 0), ×2, 51 cm⁻¹, 6.9 km/s, 22 ps, 3.3%; branch 1 at q = (0, 1/3, 0), ×2, 30 cm⁻¹, 4.9 km/s, 42 ps, 3.2%; branch 3 at q = (1/5, 0, 0), ×2, 101 cm⁻¹, 7.0 km/s, 6.5 ps, 3.0%; branch 2 at q = (1/5, 1/3, 1/3), ×8, 92 cm⁻¹, 4.3 km/s, 6.3 ps, 2.9%; branch 2 at q = (0, 1/3, 1/3), ×4, 69 cm⁻¹, 4.5 km/s, 9.5 ps, 2.9%. The modes nearest Γ also stand for the longer waves that the mesh misses, so their shares, and those of the lowest frequencies, depend on the mesh.", "It would be 7% higher without four-phonon scattering, 4% higher with one isotope of each element, and 1% lower by relaxation times, which treat every collision as resisting the flow. Tunnelling between modes gives 14% of it, or 0.88 W/(m K), which is left out of the shares of the heat above. Our own correction for the longest sound waves, which phono3py's mesh samples poorly, gives 13% of the conductivity. In grains of 100 nm, whose walls scatter every phonon, it is 5.01 W/(m K), or 77% as much. That includes 0.89 W/(m K) of tunnelling, which was calculated again with the walls' scattering added to the modes' widths. Of the heat in those grains, tunnelling aside, half is carried below 108 cm⁻¹ and nine tenths below 300, and the lowest three branches carry 44%. With tunnelling, the conductivity within such a grain is 7.45 W/(m K) along a, 3.99 along b and 3.60 along c. Tunnelling isn't calculated again for the mean values without four-phonon scattering and with one isotope of each element, but is held at 0.88 W/(m K).", "By the fitted force constants, the lowest optical mode at Γ is 83 cm⁻¹, moving the atoms mostly along c, with 49% of its kinetic energy on O (18% on O4 and 17% on O2), 28% on Si (26% on Si1) and 23% on Mg (14% on Mg2); and the lowest mode of the waves that double the cell, at q = (0, 1/2, 0), is 45 cm⁻¹, moving the atoms mostly along a, with 48% of its kinetic energy on O, 28% on Si (14% on Si1 and 13% on Si2) and 25% on Mg (13% on Mg2 and 12% on Mg1). A mode can be low because its atoms are heavy, so these shares needn't show which atom is held most loosely.", "A separate calculation of its harmonic spectrum, by frozen waves, found no imaginary mode at its own wavevectors."]}, "run_times": {"this_property": ["Drawing of randomly displaced supercells: 14 s on 4 vCPUs (Intel Xeon).", "r²SCAN single point, 40 runs: from 15 s (240 atoms, 2 k-points) to 78 s (400 atoms, 2 k-points) on 16 vCPUs, summing to 27 min.", "r²SCAN DFPT permittivity and Born charges with their ground state (80 atoms, 12 k-points, further k-points of its own for the field's response): 81 s on 16 vCPUs (AMD EPYC).", "phono3py and FourPhonon, phonon Boltzmann transport with three-phonon scattering and randomly sampled four-phonon processes, after a fit of force constants to given forces (80 atoms, 45 three-phonon q-points): 25 min on 16 vCPUs (AMD EPYC).", "Together these used 14 vCPU-hours."]}}